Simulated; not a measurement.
{"formula": "AgBiSCl2", "space_group": "Cmcm", "property": "point defect", "of": {"defect": "S on Cl's site"}, "method": {"name": "r²SCAN supercell at one k-point, searched from several starting structures in PBEsol, corrected for its size, and set against HSE06's band edges", "program": "VASP 6.6.1, with our DFT code for the band edges and the permittivity, and pydefect 0.10.1 for the correction", "known_error": "This sort of defect wasn't checked systematically, but donors' levels deeper than 0.1 eV were 0.4 eV from measured ones on average, and anion vacancies' 0.6 eV, and localised holes were up to 0.8 eV too deep; formation energies were 0.5 eV off for Schottky and Frenkel pairs, nearly all in halides, and a like calculation of neutral oxygen vacancies was 0.8 eV off."}, "notes": ["Charges from +1 to −1 were calculated, in a supercell of 50 atoms whose images lie 11.3 Å apart. There, at one mean-value k-point, away from Γ, VASP relaxed ten defect structures with PBEsol, and then, with r²SCAN, the best at each charge that the defect held. A relaxation stops, often at its first step in the second functional, once it is predicted to gain under 4 meV more in the first or 8 meV in the second, and that gain is counted. One that runs out of steps may have up to 50 meV left. The size correction (after Kumagai and Oba) uses a static permittivity taken as 14 to 166 by axis. In our DFT code's perturbation theory with r²SCAN a polar vibration is too near zero in frequency to fix the permittivity, and that vibration is taken as real and very soft.", "The remaining notes are on the crystal's structure and ground state.", "r²SCAN puts Cu's and Ag's filled d levels too high, so such a compound's gap is typically 1 to 2 eV too narrow, and can close.", "With spin–orbit coupling a gap in r²SCAN is usually too narrow, so it needn't be nearer the real one than the gap without."], "caution": "Some of these results are doubtful; see the notes after them.", "values": {"host_band_gap_eV": 1.96, "stable_charges": [1, 0, -1], "transition_levels": [{"charges": "+1/0", "above_valence_band_eV": null, "below_conduction_band_eV": null}, {"charges": "0/-1", "above_valence_band_eV": 0.42, "below_conduction_band_eV": 1.54, "kind": "hole localised at the defect"}], "formation_energy_with_fermi_level_at_valence_band_top_eV": {"+1": 0.67, "0": 0.71, "-1": 1.13}, "formation_energy_with_fermi_level_in_mid_gap_eV": 0.15, "growth_for_these_energies": {"favours_the_defect": "most", "chemical_potentials_from_elements_at_0_K_eV": {"S": 0.0, "Cl": -1.2}, "in_equilibrium_with": ["elemental S", "solid Ag₂Bi₂S₃Cl₂ from the Materials Project"]}, "opposite_growth": {"chemical_potentials_from_elements_at_0_K_eV": {"S": -0.49, "Cl": -1.28}, "in_equilibrium_with": ["elemental Ag", "solid BiCl₃ from our own calculations"], "adds_to_formation_energy_eV": 0.41}, "unpaired_electrons": {"+1": 0, "0": 1, "-1": 0}}, "structure": {"cell": {"a": 4.022, "b": 13.846, "c": 8.741}, "sites": [["Ag", "4a", 0, 0, 0], ["Bi", "4c", 0, 0.2911, 0.25], ["S", "4c", 0, 0.9186, 0.25], ["Cl", "8f", 0, 0.3427, 0.5614]], "relaxed_in": "r²SCAN", "starting_structure": "a measured one from the Crystallography Open Database"}, "ground_state": {"method": "r²SCAN", "program": "our DFT code", "energy_above_hull_meV_per_atom": 0, "magnetic_order": "none"}, "notes_on_the_results": {"notes": ["Aligned by the mean electrostatic potential, HSE06's valence-band top lies 0.55 eV below r²SCAN's, and its conduction-band bottom 0.13 eV above r²SCAN's, whose gap is 1.28 eV with the supercell's settings. These values leave out spin–orbit coupling, which narrows the ground state's gap by 0.39 eV. Unless it is said below, a deep level stays put while those edges move, so its depth changes by that edge's shift.", "The level (+1/0) isn't settled, since if the localised hole comes out too deep, it comes out too near the valence band. The crossing (+1/−1) doesn't depend on that, and lies 0.23 eV above the valence-band top. At the level (0/−1) the hole is localised on a single Ag (one with 1 Cl and 3 S neighbours). Its energy is taken from the orbital that it empties, in the distorted cell with that orbital filled, since r²SCAN would spread it out, and moves with the valence-band top from r²SCAN to HSE06. In our tests holes that spread this far over their neighbours came out 0.2 to 0.3 eV too deep in a cell of the usual size.", "At a charge of −1, it has 2 Ag at 2.63 Å, 3 Bi at 2.63 to 2.99 Å and 1 Cl at 3.24 Å, where Cl had 3 Bi at 2.81 to 3.19 Å, 2 Ag at 3.01 Å and 1 Cl at 3.30 Å. At a charge of +1, it has 1 Cl at 2.08 Å, 2 Ag at 2.59 Å and 2 Bi at 3.01 Å, where Cl had 3 Bi at 2.81 to 3.19 Å, 2 Ag at 3.01 Å and 1 Cl at 3.30 Å (of which 1 Bi is now 4.06 Å away), and lies 0.9 Å off the site, and one Cl atom has moved 0.7 Å off its site. At a charge of 0 the defect has the localised hole. 37% of its orbital is on one Ag, with 31% in all on three S and 6% on another Ag, up to 4.5 Å away. The first Ag's 3 bonds to S, of 2.46 to 2.63 Å, change by between −0.08 and +0.04 Å, and its bond to Cl, of 3.01 Å, lengthens by 0.02 Å. The Ag moves 0.35 Å relative to those neighbours.", "The following capture's numbers are only for information, and aren't settled, since the carrier is loosely trapped, and in GaN such a one's emission came out 0.8 eV too low. At a charge of 0 the defect can capture an electron from the conduction-band bottom, which frees 1.54 eV. The atoms then move, by 7.9 amu^½ Å in mass-weighted distance, and give 0.62 eV to phonons, so the emission peaks at 0.92 eV. Of that relaxation, 0.23 eV is the correction for the cell's size, mostly for the ions' polarisation beyond it. The motion and its forces are only those within the cell. By the forces that set off that motion, the phonons' mean energy is 19 meV, and so the Huang–Rhys factor is 34. That makes the band 0.25 eV wide at half its height in the cold, and 0.43 eV at 300 K. The two states' parabolas cross 0.34 eV up, which is the classical barrier to capture without light. Any error in HSE06's gap passes into these energies.", "By this method a hole also traps itself in the perfect crystal, by perhaps 0.19 eV, so no more than the rest of its depth binds it to the defect.", "These numbers aren't settled, and are only for information. Counted from the valence-band top, the runs put the level (+1/0) at 0.04 eV.", "Cl₂ is taken as no richer than at 1000 K and 1 bar, and all else is at 0 K. With the Fermi level less than 0.83 eV below the conduction-band bottom its energy is below zero, so it would form until it had pushed the Fermi level back.", "The charge 0 is stable by only 0.19 eV, which is within this method's error, so it may not be stable at all. Only the nearest neighbours are listed, so longer bonds may be left out."]}, "run_times": {"this_property": ["Our DFT code, r²SCAN single point, 2 runs (10 atoms): 8 s (40 k-points) and 18 s (162 k-points) on 4 vCPUs (AMD EPYC).", "Our DFT code, HSE06 single point with band energies (10 atoms, 81 k-points, bands at 2 k-points): 68 s on 16 vCPUs (AMD EPYC).", "Our DFT code, r²SCAN single point with band energies (10 atoms, 96 k-points, bands at 4 k-points): 12 s on 4 vCPUs (Intel Xeon).", "Our DFT code, r²SCAN DFPT Γ-point phonons, permittivity and Born charges with their ground state (10 atoms, 120 k-points, further k-points of its own for the field's response): 61 s on 16 vCPUs (AMD EPYC).", "Our DFT code, r²SCAN DFPT Γ-point phonons with their ground state (10 atoms, 400 k-points): 73 s on 16 vCPUs (AMD EPYC).", "pydefect, finite-size charge corrections, 14 runs: 2 to 3 s each on 4 vCPUs, summing to 34 s.", "Its runs, timed or not, include those on the perfect crystal, and any on an element, but not those behind its hull of competing phases."]}}